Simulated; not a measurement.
{"formula": "Ba3In(BO3)3", "space_group": "R-3", "property": "Bader charges", "method": {"name": "r²SCAN, with Bader's analysis of the density", "program": "our DFT code", "known_error": "In our tests on over 100 crystals, our DFT code's and VASP's mean charges of an element differed by 0.01 e in the median, and by about 0.3 e at most, in perchlorates, where our DFT code's match a calculation with all the electrons."}, "notes": ["A Bader charge is not an oxidation state: in a salt it's usually smaller, and in an alloy it also counts how the atoms share the space.", "Our own script averages the atoms' charges, and gives any maximum of the density on a bond between two like atoms of a non-metal or metalloid to those atoms.", "The remaining notes are on the crystal's structure and ground state.", "The gap in r²SCAN is typically 20 to 30% too narrow, by our tests."], "structure": {"cell": {"a": 12.781, "c": 9.401}, "sites": [["Ba", "18f", 0.0388, 0.4701, 0.3055], ["In", "3a", 0, 0, 0], ["In", "3b", 0, 0, 0.5], ["B", "18f", 0.0553, 0.1864, 0.235], ["O", "18f", 0.0114, 0.2579, 0.1866], ["O", "18f", 0.032, 0.8834, 0.1451], ["O", "18f", 0.0496, 0.1621, 0.3799]], "relaxed_in": "r²SCAN", "starting_structure": "a calculated one from the Materials Project"}, "values": {"mean_charges_e": {"Ba": 1.62, "In": 2.02, "B": 2.39, "O": -1.56}, "mean_basin_volumes_Å3": {"Ba": 23.3, "In": 11.6, "B": 1.6, "O": 15.1}}, "ground_state": {"method": "r²SCAN", "program": "our DFT code", "energy_above_hull_meV_per_atom": 0, "magnetic_order": "none"}, "run_times": {"this_property": ["Our DFT code, r²SCAN single point with Bader charges (32 atoms, 100 k-points): 18 s on 16 vCPUs (AMD EPYC)."]}}